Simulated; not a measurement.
{"film": "amorphous In–Ga–Zn oxide (In:Ga:Zn = 4:2:3)", "defect": "one added Cl", "method": "Plane-wave PAW DFT in our DFT code, at the one k-point (¼, ¼, ¼) and at the film's own fixed lattice. r²SCAN found the structures, with the middle of a smooth cutoff at 330 eV in the searches and then at 540 eV. HSE06, DD-PBE0 and HISS are single points at those structures, at 510 eV. DD-PBE0 has 1/ε∞ = 0.267 of exact exchange, by the film's calculated ε∞, and HISS is a double range-separated hybrid. An even number of electrons was relaxed without spin, and then tested for a lower magnetic state in r²SCAN, but not in the hybrids. \"HSE06, relaxed\" is no single point, but has each structure converged again in HSE06. At each charge DFT relaxed starting structures about the site. Where a first round of those gave a form of the wanted sort, with an even number of electrons, a learned potential proposed more. The lowest form of that sort was taken, which needn't be the lowest in the cell. Where hops were searched, it then settled, step by step, into any lower minimum that it reaches with its charge kept, either over less than 0.2 eV or, if that minimum is no hop away, by a way no higher than its lowest hop. The film wasn't annealed about it. Only the ion Cl⁻ was searched, between the film's atoms or in the place of an O that it pushes out. The first starts lay within about 3.5 Å of the chosen O, and were followed wherever they relaxed to. A formation energy has the Fermi level at the same method's conduction edge, counts Cl from ½Cl₂ at rest, and has Kumagai and Oba's correction for a charge's images. A site that has no such form, as one that traps nothing, has no value. Two sites that lead to one form count once. Each quantity is over the sites that have it in all the methods shown, if there are at least four, and a method that lacks over a fifth of its sites isn't shown. Any groups are by the metals about the defect's anion, or for a level or a filling about the O that was taken out.", "film's_making": "The film is modelled by 6 cubic, periodic and stoichiometric cells of 168 atoms, with no surface and no hydrogen of their own. A learned potential cooled each from a melt, at 10 K/ps from 1,900 to 700 K, at no pressure. 2 more of this film's cells were dropped for beginning to crystallise. r²SCAN relaxed the cells to zero pressure, though a cube keeps a shear stress of about 1 GPa, and aged them: it put a vacancy (neutral, and +2) or a proton at each O, or a hydride beside each metal atom, relaxed, undid that and relaxed again, and kept any form that was over 0.04 eV lower with no O–O or metal–metal bond. A wider search can still find lower ones. A sputtered or ALD film isn't made so, and its structure may differ.", "known_errors": {"levels": "At 30 sites of ten such defects in three compositions, r²SCAN's search was repeated with up to twice the starts and other random shakes. Of their 55 forms, 51 kept their energy within 0.05 eV. The other four differed by 0.3 to 0.5 eV (20 to 35% of r²SCAN's mean gap), two each way, so a search can miss a lower form. In cells four times as large, relaxed again in r²SCAN at the lower cutoff and with no new search, 55 formation energies moved by 0.13 eV, and 39 levels by 0.12 (root mean squares; both about 9% of that gap). Those of charged added O, of two holes and of two trapped electrons moved by up to 0.5. At the same structures, 16 r²SCAN levels differed in VASP by 0.04 eV, and 47 formation energies by 0.08 (root mean squares; 3 and 6% of that gap)."}, "lab_check": {"levels": "No energy or level of this defect in an amorphous film was compared with a measurement, so those and their trends with composition are unchecked. In crystals, the enthalpies of making ZnCl₂, GaCl₃ and InCl₃ from their metals' oxides and Cl₂, with O₂ given off, were compared with measured ones, at 298 K and with r²SCAN's harmonic modes. HSE06's were 0.06 eV off for each Cl (a root mean square; 25% of these small enthalpies), within our bar of 0.2 eV, r²SCAN's 28%, DD-PBE0's 24% and HISS's 9%. HSE06's changes between metals were off by 12% of the measured changes, within our bar of 50%. None has dispersion, which would lower these open crystals, so errors may cancel there. HSE06's gap of amorphous InGaZnO₄ is 21% under measured ones, and DD-PBE0's and HISS's are 8 to 9% over."}, "density_g/cm³": 6.04, "sites": "6 in 6 cells, each an O that was chosen at random, apart from its cell's others", "of_which_are_in_a_lower_form_of_their_cell,_to_which_the_defect_led,_and_needn't_be_typical": 1, "of_which_had_their_hops_searched,_and_so_could_settle_lower": 6, "mean_gap_eV": {"r²SCAN": 1.12, "HSE06": 2.22, "DD-PBE0": 3.07, "HISS": 3.14, "HSE06, relaxed": 2.27}, "the formation energy at charge −1, in eV": {"sites": 6, "mean": {"r²SCAN": -0.8, "HSE06": -0.7, "DD-PBE0": -1.11, "HISS": -1.31, "HSE06, relaxed": -0.73}, "standard_deviation": {"r²SCAN": 0.55, "HSE06": 0.51, "DD-PBE0": 0.51, "HISS": 0.52, "HSE06, relaxed": 0.51}, "least": {"r²SCAN": -1.5, "HSE06": -1.37, "DD-PBE0": -1.79, "HISS": -2.08, "HSE06, relaxed": -1.39}, "most": {"r²SCAN": -0.24, "HSE06": -0.2, "DD-PBE0": -0.62, "HISS": -0.85, "HSE06, relaxed": -0.24}}}